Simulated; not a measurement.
{"formula": "MgAl2Se4", "space_group": "R-3m", "property": "point defect", "of": {"defect": "N on Se's site", "site": ["Se", "6c", 0, 0, 0.1234]}, "method": {"name": "HSE06 supercell at one k-point, with the atoms held where r²SCAN+rVV10 left them after a search in PBEsol, and corrected for its size", "program": "VASP 6.6.1, with our DFT code for the band gap and the permittivities, and pydefect 0.10.1 for the correction", "known_error": "Only two deep acceptors' levels were checked, which were 0.06 and 0.13 eV deeper than measured."}, "notes": ["Charges from +1 to −1 were calculated, in a supercell of 49 atoms whose images lie 10.3 Å apart. There, at one mean-value k-point, away from Γ, VASP relaxed eleven defect structures with PBEsol, and then, with r²SCAN+rVV10, the best at each charge that the defect held. A relaxation stops, often at its first step in the second functional, once it is predicted to gain under 4 meV more in the first or 8 meV in the second, and that gain is counted. One that runs out of steps may have up to 50 meV left. The size correction (after Kumagai and Oba) uses a static permittivity of 6.4 to 9.0 by axis. Of two sites it is on the one that is lowest at a charge of −1, by 0.44 eV in PBEsol. Its other charges were started only there, and on another site its levels may differ.", "Only the nearest neighbours are listed, so longer bonds may be left out.", "The remaining notes are on the crystal's structure and ground state.", "The gap in r²SCAN+rVV10 is typically 20 to 30% too narrow, by our tests."], "caution": "Some of these results are doubtful; see the notes after them.", "values": {"host_band_gap_eV": 2.08, "stable_charges": [0, -1], "further_charges_may_be_stable": true, "transition_levels": [{"charges": "0/-1", "above_valence_band_eV": null, "below_conduction_band_eV": null}]}, "structure": {"cell": {"a": 3.875, "c": 38.693}, "sites": [["Mg", "3a", 0, 0, 0], ["Al", "6c", 0, 0, 0.2372], ["Se", "6c", 0, 0, 0.1234], ["Se", "6c", 0, 0, 0.2962]], "relaxed_in": "r²SCAN+rVV10", "starting_structure": "a calculated one from the Materials Project"}, "ground_state": {"method": "r²SCAN+rVV10", "program": "our DFT code", "energy_above_hull_meV_per_atom": 23, "magnetic_order": "none"}, "notes_on_the_results": {"notes": ["VASP then ran HSE06 on two of the defect's structures and on the perfect cell, with the atoms held. Those are the states that were stable in r²SCAN or might become so, and the hybrid hasn't tested any other charge. The valence-band top is the perfect cell's highest level, moved by r²SCAN's step from its k-point to the true top, and the gap of 2.1 eV is HSE06's by our DFT code.", "As the Fermi level rises through the gap, the defect's charge goes from 0 to −1. (0/−1) isn't settled: at a charge of 0, no state was found that holds its hole, but with a calculated band mass of 2.4 free-electron masses that would be bound too tightly for a hydrogen-like model. It isn't known whether the defect can turn positive.", "Counting from the valence-band top, the study from r²SCAN+rVV10's energies, in the same gap, has (0/−1) not settled.", "At a charge of −1, it has 3 Al at 1.85 Å, where Se had 3 Al at 2.47 Å, and lies 0.6 Å off the site.", "In HSE06 some of the charge is in a band at a charge of 0, so that state is left out.", "These further numbers aren't settled. A state at a charge of 0 isn't counted, since some of the charge is in a band. If it is counted, then by HSE06's own states, at 0 and −1, (0/−1) lies 0.27 eV above the valence-band top. The energy of so spread a hole depends on the cell. At its one k-point, the perfect crystal's highest filled level lies 0.07 eV below the valence-band top, and the hole gains up to 0.11 eV by exchange with itself.", "The remaining notes are on the crystal's structure and ground state.", "The crystal lies 23 meV per atom above another structure of this formula, one built by analogy with a form of ZnAl₂Se₄, in space group I-4."]}, "run_times": {"this_property": ["Our DFT code, r²SCAN single point, 2 runs (7 atoms): 10 s (256 k-points) and 11 s (64 k-points) on 4 vCPUs.", "Our DFT code, r²SCAN single point with band energies, 3 runs (7 atoms): from 6 s (128 k-points, bands at 4 k-points) to 9 s (64 k-points, bands at 59 k-points) on 4 vCPUs, summing to 23 s.", "Our DFT code, HSE06 single point with band energies (7 atoms, 64 k-points, bands at 2 k-points): 21 s on 16 vCPUs (AMD EPYC).", "Our DFT code, r²SCAN DFPT Γ-point phonons, permittivity and Born charges with their ground state (7 atoms, 98 k-points, 392-point k-mesh for the density and further k-points of its own for the field's response): 3.4 min on 4 vCPUs (Intel Xeon Platinum 8259CL).", "pydefect, finite-size charge corrections, 11 runs: 2 to 3 s each on 4 vCPUs (Intel Xeon), summing to 28 s.", "Its runs, timed or not, include those on the perfect crystal, and the semilocal search for the defect's structures."]}}